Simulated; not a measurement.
{"material": "GaSe on SnSe₂", "family": "stacked monolayers of unlike semiconductors", "design": {"first": "SnSe2", "second": "GaSe"}, "what": "The band offsets of one monolayer on another. The barrier for an electron is the second sheet's conduction edge less the first's, and for a hole the first's valence edge less the second's. Where a sheet's two faces are of different elements, the one named last faces the other sheet. A polar sheet's free structure may be given either way up. No sheet's stability was tested. Structures are Cartesian, in Å.", "method": "Each free sheet is relaxed in r²SCAN+rVV10 within its structure type, after a rough relaxation in PBEsol. Its band edges against the vacuum are HSE06's, with r²SCAN's shift by spin–orbit coupling. A slightly strained common cell, relaxed in r²SCAN+rVV10, adds the dipole that joining makes. It stands for a twisted or incommensurate stack, on which the spacing and binding depend. The sheets' mixing of states and screening of each other are left out, as are excitons, and an alloy is one ordered cell. All is in VASP, without spin polarisation.", "check_against_measurements": {"summary": "No barrier for electrons was scored against a measurement in this family. Five between dichalcogenides of Mo, W or Pt were missed by 0.07 eV on average (Baranowski 2017, Li 2021, Catanzaro 2023, Zhao 2024, Zhang 2025). The one that was found for another sheet, from MoS₂ into BN, is converted from two measurements for holes that disagree (Xing 2020, Huberich 2026), and the calculation is 1.3 eV under their mean. The barrier for holes failed its check, mostly through doubtful measurements that it missed by up to 2.8 eV, as from WSe₂ into SnS₂ (Zribi 2019). It was 0.4 to 0.5 eV too small into BN from three dichalcogenides (Ulstrup 2019, Sushko 2020, Magorrian 2022), and 0.4 too large from MoSe₂ into PbI₂ (Xiao 2020). From WS₂ into GaS it is 0.97 eV, against 0.58 for stoichiometric GaS and 0.92 for a sulphur-poor film (Lu 2021). The least change below is a guess from those misses. No binding energy was checked.", "properties": {"barrier for electrons": {"bar": "unchecked", "least_change_taken_as_resolved": "0.6 eV"}}, "failed": {"barrier for holes": "an error in a change of 1.12 eV, against a bar of 0.35 and 1.07 for predicting no change, mostly through three doubtful measurements among nine"}}, "caution": "Some of these results are doubtful; see the notes after them.", "first": {"name": "SnSe2", "formula": "SnSe2", "structure_type": "octahedra, like CdI₂", "edges_against_the_facing_vacuum_eV": {"r2SCAN": {"valence": -6.34, "conduction": -5.214}, "HSE06": {"valence": -6.574, "conduction": -5.08}, "HSE06_with_spin_orbit_shift": {"valence": -6.52, "conduction": -5.068}}, "edges_in_this_cell's_zone": ["Γ", "M"], "gap_eV": 1.452, "least_direct_gap_eV": 1.83, "vacuum_rise_from_far_to_facing_side_eV": -0.0, "before_relaxing": {"symbols": ["Se", "Sn", "Se"], "cell": [[3.7037, 0.0, 0.0], [-1.85185, 3.207498, 0.0], [0.0, 0.0, 16.922763]], "positions": [[-0.0, 2.138332, 7.0], [0.0, 0.0, 8.461381], [1.85185, 1.069166, 9.922763]]}, "relaxed": {"symbols": ["Se", "Sn", "Se"], "cell": [[3.819432, 0.0, 0.0], [-1.909716, 3.307725, 0.0], [0.0, 0.0, 17.158352]], "positions": [[-0.0, 2.20515, 7.0], [-0.0, 0.0, 8.579176], [1.909716, 1.102575, 10.158352]]}}, "second": {"name": "GaSe", "formula": "GaSe", "structure_type": "like GaSe, with pairs of bonded cations", "edges_against_the_facing_vacuum_eV": {"r2SCAN": {"valence": -6.069, "conduction": -3.491}, "HSE06": {"valence": -6.356, "conduction": -3.353}, "HSE06_with_spin_orbit_shift": {"valence": -6.333, "conduction": -3.35}}, "edges_in_this_cell's_zone": ["0.28 Å⁻¹ from Γ", "Γ"], "gap_eV": 2.983, "least_direct_gap_eV": 3.05, "vacuum_rise_from_far_to_facing_side_eV": 0.0, "before_relaxing": {"symbols": ["Se", "Ga", "Ga", "Se"], "cell": [[3.7268, 0.0, 0.0], [-1.8634, 3.227503, 0.0], [0.0, 0.0, 18.655148]], "positions": [[0.0, 2.151669, 7.0], [0.0, 0.0, 8.107574], [0.0, 0.0, 10.547574], [0.0, 2.151669, 11.655148]]}, "relaxed": {"symbols": ["Se", "Ga", "Ga", "Se"], "cell": [[3.751026, 0.0, 0.0], [-1.875513, 3.248484, 0.0], [0.0, 0.0, 18.760122]], "positions": [[-0.0, 2.165656, 7.0], [-0.0, 0.0, 8.164081], [-0.0, 0.0, 10.596041], [-0.0, 2.165656, 11.760122]]}}, "alignment": "type II, with electrons in SnSe₂ and holes in GaSe, 1.31 eV apart", "barriers_from_first_into_second_eV": {"electron": 1.671, "hole": -0.14}, "stack": {"principal_strains": [[-0.0089, -0.0089], [0.0092, 0.0092]], "spacing_A": 3.582, "rigid_binding_meV_per_A2": 12.3, "rise_of_second_sheet_by_the_dipole_eV": -0.047, "before_relaxing": {"symbols": ["Se", "Sn", "Se", "Se", "Sn", "Se", "Se", "Sn", "Se", "Se", "Sn", "Se", "Se", "Sn", "Se", "Se", "Sn", "Se", "Se", "Sn", "Se", "Se", "Ga", "Ga", "Se", "Se", "Ga", "Ga", "Se", "Se", "Ga", "Ga", "Se", "Se", "Ga", "Ga", "Se", "Se", "Ga", "Ga", "Se", "Se", "Ga", "Ga", "Se", "Se", "Ga", "Ga", "Se"], "cell": [[10.015183, 0.0, 0.0], [5.007592, 8.673403, 0.0], [0.0, 0.0, 25.194474]], "positions": [[10.015183, 5.782269, 7.0], [8.584443, 7.434346, 8.579176], [7.869073, 5.36925, 10.158352], [3.576851, 4.543211, 7.0], [12.161294, 6.195288, 8.579176], [11.445924, 4.130192, 10.158352], [7.153702, 3.304154, 7.0], [5.722962, 4.956231, 8.579176], [5.007592, 2.891134, 10.158352], [10.730554, 2.065096, 7.0], [9.299813, 3.717173, 8.579176], [8.584443, 1.652077, 10.158352], [4.292221, 0.826038, 7.0], [2.861481, 2.478115, 8.579176], [2.146111, 0.413019, 10.158352], [12.876664, 8.260384, 7.0], [6.438332, 1.239058, 8.579176], [10.730554, 7.847365, 10.158352], [6.438332, 7.021327, 7.0], [0.0, 0.0, 8.579176], [4.292221, 6.608307, 10.158352], [12.471294, 5.53925, 18.194474], [11.755924, 7.604346, 17.030393], [11.755924, 7.604346, 14.598433], [12.471294, 5.53925, 13.434352], [8.894443, 4.300192, 18.194474], [8.179073, 6.365288, 17.030393], [8.179073, 6.365288, 14.598433], [8.894443, 4.300192, 13.434352], [1.74074, 1.822077, 18.194474], [11.040554, 3.887173, 17.030393], [11.040554, 3.887173, 14.598433], [1.74074, 1.822077, 13.434352], [5.317592, 3.061134, 18.194474], [4.602221, 5.126231, 17.030393], [4.602221, 5.126231, 14.598433], [5.317592, 3.061134, 13.434352], [8.179073, 0.583019, 18.194474], [7.463702, 2.648115, 17.030393], [7.463702, 2.648115, 14.598433], [8.179073, 0.583019, 13.434352], [9.609813, 8.017365, 18.194474], [3.886851, 1.409058, 17.030393], [3.886851, 1.409058, 14.598433], [9.609813, 8.017365, 13.434352], [6.032962, 6.778307, 18.194474], [0.31, 0.17, 17.030393], [0.31, 0.17, 14.598433], [6.032962, 6.778307, 13.434352]]}, "relaxed": {"symbols": ["Se", "Sn", "Se", "Se", "Sn", "Se", "Se", "Sn", "Se", "Se", "Sn", "Se", "Se", "Sn", "Se", "Se", "Sn", "Se", "Se", "Sn", "Se", "Se", "Ga", "Ga", "Se", "Se", "Ga", "Ga", "Se", "Se", "Ga", "Ga", "Se", "Se", "Ga", "Ga", "Se", "Se", "Ga", "Ga", "Se", "Se", "Ga", "Ga", "Se", "Se", "Ga", "Ga", "Se"], "cell": [[10.015183, 0.0, 0.0], [5.007592, 8.673403, 0.0], [0.0, 0.0, 25.50034]], "positions": [[10.01426, 5.781688, 7.002306], [8.582535, 7.433478, 8.59194], [7.86399, 5.373184, 10.186577], [3.575041, 4.54631, 7.001925], [12.161944, 6.195304, 8.593874], [11.443504, 4.127257, 10.188859], [7.154646, 3.305565, 7.000692], [5.723, 4.958865, 8.589284], [5.002078, 2.887635, 10.171645], [10.733568, 2.062199, 7.002506], [9.301021, 3.717927, 8.593436], [8.588204, 1.662783, 10.18233], [4.290804, 0.821944, 7.000024], [2.859282, 2.476983, 8.589941], [2.149254, 0.404971, 10.187306], [12.880011, 8.262661, 7.001127], [6.439367, 1.238181, 8.586078], [10.74103, 7.845955, 10.182047], [6.435185, 7.021229, 7.0], [0.000535, -0.001278, 8.593754], [4.288659, 6.609086, 10.188905], [12.471033, 5.538886, 18.50034], [11.754874, 7.600274, 17.348086], [11.754229, 7.59877, 14.915656], [12.471353, 5.540628, 13.757865], [8.894226, 4.299866, 18.497032], [8.174757, 6.365961, 17.348461], [8.173213, 6.36512, 14.913107], [8.897523, 4.296013, 13.764222], [1.741235, 1.825775, 18.498326], [11.041098, 3.890578, 17.347331], [11.04196, 3.891173, 14.914917], [1.741166, 1.831047, 13.76115], [5.318216, 3.061483, 18.494971], [4.599727, 5.127859, 17.348695], [4.599206, 5.133017, 14.916031], [5.322254, 3.062978, 13.786205], [8.17981, 0.579796, 18.495313], [7.465654, 2.646152, 17.348906], [7.469807, 2.645225, 14.919339], [8.175615, 0.574955, 13.769247], [9.610059, 8.014872, 18.499013], [3.887132, 1.404743, 17.350203], [3.884243, 1.404447, 14.917218], [9.603346, 8.016212, 13.766814], [6.03174, 6.781238, 18.498039], [0.31472, 0.174221, 17.347738], [0.31567, 0.173425, 14.910994], [6.034447, 6.780501, 13.757888]]}}, "notes_on_the_results": {"warnings": ["One barrier is too near zero for this method to settle the type of alignment."]}, "run_times": ["r²SCAN+rVV10 relaxation of a free sheet in VASP, on 8×8 k-points (3 atoms): 211 s on 16 vCPUs (AMD EPYC).", "r²SCAN and HSE06 bands of a free sheet in VASP, on 12×12 k-points, 2 runs (3 to 4 atoms): 139 to 232 s each on 16 vCPUs (AMD EPYC, Intel Xeon).", "r²SCAN bands of a free sheet with spin–orbit coupling in VASP, on 24×24 k-points, 2 runs (3 to 4 atoms): 206 to 278 s each on 16 vCPUs (AMD EPYC).", "r²SCAN+rVV10 relaxation of a free sheet in VASP, on 9×9 k-points (4 atoms): 320 s on 16 vCPUs (AMD EPYC).", "r²SCAN+rVV10 search for the stack's spacing in VASP, on 2×2 k-points (49 atoms): 2,776 s on 16 vCPUs (Intel Xeon).", "r²SCAN+rVV10 relaxation of the stack in VASP, on 2×2 k-points (49 atoms): 1,007 s on 16 vCPUs (AMD EPYC).", "r²SCAN+rVV10 energy and dipole of the stack in VASP, on 2×2 k-points (49 atoms): 1,265 s on 16 vCPUs (Intel Xeon).", "r²SCAN+rVV10 energy and dipole of the stack's lower sheet in VASP, on 2×2 k-points (21 atoms): 311 s on 16 vCPUs (AMD EPYC).", "r²SCAN+rVV10 energy and dipole of the stack's upper sheet in VASP, on 2×2 k-points (28 atoms): 300 s on 16 vCPUs (AMD EPYC)."]}